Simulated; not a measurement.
{"formula": "ZrRh2Pd", "space_group": "P4/mmm", "property": "Bader charges", "method": {"name": "r²SCAN, with Bader's analysis of the density", "program": "our DFT code", "known_error": "In our tests on over 100 crystals, our DFT code's and VASP's mean charges of an element differed by 0.01 e in the median, and by about 0.3 e at most, in perchlorates, where our DFT code's match a calculation with all the electrons."}, "notes": ["A Bader charge is not an oxidation state: in a salt it's usually smaller, and in an alloy it also counts how the atoms share the space.", "Our own script averages the atoms' charges, and gives any maximum of the density on a bond between two like atoms of a non-metal or metalloid to those atoms.", "Electrons between the atoms, as in an electride, count as an atom's unless the density has a maximum there."], "structure": {"cell": {"a": 3.992, "c": 3.87}, "sites": [["Zr", "1a", 0, 0, 0], ["Rh", "2e", 0, 0.5, 0.5], ["Pd", "1c", 0.5, 0.5, 0]], "relaxed_in": "r²SCAN", "starting_structure": "a calculated one from the Alexandria database"}, "values": {"mean_charges_e": {"Zr": 1.76, "Rh": -0.6, "Pd": -0.57}, "mean_basin_volumes_Å3": {"Zr": 12.0, "Rh": 16.7, "Pd": 16.3}}, "ground_state": {"method": "r²SCAN", "program": "our DFT code", "energy_above_hull_meV_per_atom": 43, "magnetic_order": "none"}, "run_times": {"this_property": ["Our DFT code, r²SCAN single point with Bader charges (4 atoms, 3,528 k-points): 21 s on 4 vCPUs (AMD EPYC)."]}}